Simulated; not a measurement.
{"formula": "SeO2", "space_group": "P4_2/mbc", "property": "relaxed structure and ground state", "method": {"name": "PBE0", "program": "dft", "in_general": "The crystal is relaxed with density functional theory in a plane-wave PAW code, using PBE0, a hybrid functional with a quarter of exact exchange, with spin. DFT starts from a learned potential's guess (PET-MAD or PET-OMat) where that lies near the starting structure, and from the starting structure too where the guess goes far. A few collinear magnetic orders are tried wherever a moment survives, and the relaxation keeps the starting symmetry unless such an order lowers it. All this is at 0 K, for perfectly ordered crystals, without zero-point energy, spin–orbit coupling, a Hubbard U or long-range dispersion forces. Here r²SCAN relaxes each crystal first and searches its magnetic orders. PBE0 then relaxes it again on a coarser k-mesh, and its energy is corrected to the usual mesh by the change that r²SCAN shows between the two. In HSE06, where we tested it, that leaves an error of about 2 meV per atom in an insulator, and up to 20 in a metal. Where both functionals give a crystal no moments and a gap of over 0.15 eV, and r²SCAN shows that the coarser mesh displaces its structure, that is corrected in the same way."}, "structure": {"cell": {"a": 8.587, "c": 5.076}, "sites": [["Se", "8h", 0.1369, 0.2087, 0], ["O", "8g", 0.3553, 0.8553, 0.25], ["O", "8h", 0.0489, 0.8213, 0]], "relaxed_in": "PBE0", "starting_structure": "a measured one from the Crystallography Open Database", "before_relaxation": {"space_group": "P4_2/mbc", "cell": {"a": 8.362, "c": 5.061}, "sites": [["Se", "8h", 0.1337, 0.2102, 0], ["O", "8g", 0.362, 0.862, 0.25], ["O", "8h", 0.0571, 0.8249, 0]]}}, "values": {"volume_Å3_per_atom": 15.6, "density_g_per_cm3": 3.94, "formation_energy_eV_per_atom": -0.623, "band_gap_eV": 5.94, "least_direct_gap_eV": 6.36, "magnetic_order": "none"}, "measured": ["Measured at 286 K: a = 8.362 Å and c = 5.061 Å (Ståhl et al., Zeitschrift für Kristallographie 202, 99, 1992; COD 9008418). The relaxed volume is 5.8% larger. In the measured cell, the relaxed fractional coordinates put every atom within 0.08 Å of its measured place."], "notes_on_the_results": {"notes": ["Relaxed SeO₂: space group P4_2/mbc, 24 atoms in the primitive cell, 15.60 Å³ per atom, 3.94 g/cm³", "Neighbours: Se has 3 O (1 at 1.62 and 2 at 1.79 Å) [SeO₃ trigonal pyramid]. O1 has 2 Se at 1.79 Å (124° apart). O2 has 1 Se at 1.62 Å.", "The strongest bonds, judged by their lengths, form chains, and the shortest contact between those is Se–O at 2.87 Å.", "Formation energy: −0.623 eV per atom, from trigonal Se (space group P3_121) and O₂ molecules.", "Magnetism: no moments.", "r²SCAN had relaxed the crystal to 15.17 Å³ per atom.", "Band gap (PBE0): 5.94 eV, indirect, from Z to M. The least direct gap is 6.36 eV, at Z. On this structure r²SCAN's gap is 4.17 eV, and its least direct gap is 4.53 eV."]}, "run_times": {"this_calculation": ["r²SCAN single point, 3 runs (24 atoms): from 8 s (8 k-points) to 19 s (24 k-points, spin-polarised) on 4 vCPUs (AMD EPYC), summing to 42 s.", "r²SCAN relaxation (24 atoms, 24 k-points, 7 steps): 26 s on 4 vCPUs (AMD EPYC).", "r²SCAN relaxation (24 atoms, 128 k-points, 2 steps): 9 s on 16 vCPUs (AMD EPYC).", "PBE0 relaxation (24 atoms, 8 k-points, 7 steps): 60 s on 16 vCPUs (AMD EPYC).", "r²SCAN single point with band energies (24 atoms, 24 k-points, bands at 40 k-points): 9 s on 16 vCPUs (AMD EPYC).", "r²SCAN single point with band energies (24 atoms, 24 k-points, bands at 14 k-points): 13 s on 4 vCPUs (AMD EPYC).", "PBE0 single point with band energies (24 atoms, 16 k-points, bands at 1 k-point): 20 s on 16 vCPUs (AMD EPYC).", "Together these used 32 vCPU-minutes."]}}